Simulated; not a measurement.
{"formula": "Sr3Ir8B6", "space_group": "Fmmm", "property": "relaxed structure and formation energy", "method": {"name": "r²SCAN", "program": "our DFT code", "known_error": "On alloys and other crystals with few anions or none in our tests, it missed measured formation enthalpies by 0.05 eV per atom and volumes by 1.5% on average. Its competing phases and elements may have used any of our builds. Put on one zero, their energies agreed within 0.13 meV per atom in nine of ten, but about one magnetic run in fifty ended in another state."}, "notes": ["A learned potential took the relaxation's first steps, and DFT finished it. No distortion of lower symmetry was looked for, except any that an order of spins or orbitals brings, so the crystal may be unstable against one.", "The values with spin–orbit coupling rest on a further run, with no atom moved. All the others leave it out. In our tests on six compounds, our DFT code and VASP differed by 0.01 eV per atom on average in the coupling's effect on the formation energy.", "The hull is built from a list of measured and predicted phases of these elements, in the same method. Most of those were relaxed by a learned potential and then loosely by DFT, which in a few left the potential's cell as it was.", "In our tests the cohesive energies of 22 transition metals missed by 0.4 eV per atom on average, and a compound carries its elements' errors in proportion.", "The states at the Fermi level are averaged over about 0.1 eV.", "A label such as Sr1 counts that element's sites, in the structure's order.", "The formation energy is relative to fcc Sr (ferromagnetic in r²SCAN, unlike the real metal; the moments lower that metal by about 8 meV per Sr atom), fcc Ir and α-rhombohedral B.", "Our list of phases has no other structure of this formula, so none was compared."], "structure": {"cell": {"a": 5.607, "b": 10.005, "c": 17.163}, "sites": [["Sr", "4a", 0, 0, 0], ["Sr", "8i", 0, 0, 0.181], ["Ir", "8f", 0.25, 0.25, 0.25], ["Ir", "8i", 0, 0, 0.4131], ["Ir", "16j", 0.25, 0.25, 0.0841], ["B", "8h", 0, 0.3345, 0], ["B", "16m", 0, 0.1628, 0.3296]], "relaxed_in": "r²SCAN", "before_relaxation": {"source": "a guess, made by putting other elements into another crystal's structure, and relaxing or resizing it with learned potentials", "space_group": "Fmmm", "cell": {"a": 5.601, "b": 9.985, "c": 17.144}, "sites": [["Sr", "4a", 0, 0, 0], ["Sr", "8i", 0, 0, 0.1808], ["Ir", "8f", 0.25, 0.25, 0.25], ["Ir", "8i", 0, 0, 0.413], ["Ir", "16j", 0.25, 0.25, 0.0844], ["B", "8h", 0, 0.3336, 0], ["B", "16m", 0, 0.1635, 0.3305]]}}, "values": {"formation_energy_eV_per_atom": -0.634, "energy_above_hull_meV_per_atom": 9, "cohesive_energy_eV_per_atom": 6.49, "band_gap_eV": 0.0, "states_at_fermi_level_per_eV_per_atom": 0.2, "unenhanced_sommerfeld_coefficient_mJ_per_K2_per_mol_of_atoms": 0.47, "density_g_per_cm3": 12.87, "volume_Å3_per_atom": 14.16, "magnetic_order": "none", "formation_energy_with_spin_orbit_eV_per_atom": -0.613, "band_gap_with_spin_orbit_eV": 0.0, "states_at_fermi_level_with_spin_orbit_per_eV_per_atom": 0.2, "dimensions_of_bonding": 3, "is_polar": false, "nearest_neighbours_Å": {"Ir–B": 2.14, "Sr–B": 3.03, "Sr–Sr": 3.11}, "neighbours": {"Sr1": "2 Sr at 3.11 Å, 12 Ir (4 at 3.18 and 8 at 3.21 Å) and 6 B (4 at 3.26 and 2 at 3.35 Å)", "Sr2": "8 B (2 at 3.03, 4 at 3.25 and 2 at 3.38 Å), 10 Ir (4 at 3.10, 2 at 3.24 and 4 at 3.32 Å) and 3 Sr (1 at 3.11 and 2 at 3.67 Å)", "Ir1": "4 B at 2.14 Å, 4 Ir (2 at 2.80 and 2 at 2.85 Å) and 4 Sr at 3.10 Å", "Ir2": "4 B (2 at 2.17 and 2 at 2.23 Å), 5 Ir (4 at 2.87 and 1 at 2.98 Å) and 4 Sr (2 at 3.18 and 2 at 3.24 Å)", "Ir3": "4 B (2 at 2.18 and 2 at 2.22 Å), 6 Ir at 2.80 to 2.89 Å and 4 Sr (2 at 3.21 and 2 at 3.32 Å)", "B1": "6 Ir (4 at 2.18 and 2 at 2.23 Å) and 3 Sr (2 at 3.26 and 1 at 3.35 Å)", "B2": "5 Ir (2 at 2.14, 1 at 2.17 and 2 at 2.22 Å) and 3 Sr (1 at 3.03 and 2 at 3.25 Å)"}, "lowest_mixture_of_other_formulas": [{"formula": "SrIr2B2", "space_group": "Fddd", "share_of_atoms": 0.882, "formation_energy_eV_per_atom": -0.728, "structure_is_from": "the Materials Project"}, {"formula": "Ir", "share_of_atoms": 0.118}], "energy_above_that_mixture_meV_per_atom": 9}, "notes_on_the_results": {"notes": ["The relaxed crystal is itself among the listed phases, one built by analogy with a form of Sr₃Rh₈B₆.", "No lower state came from starting with parallel spins.", "Its electrons could fill whole bands, but these overlap the next by at least 1.18 eV."]}, "run_times": {"relaxation_and_ground_state": ["The learned potential PET-MAD, first guess at the structure, which DFT may not use (17 atoms): 15 s on 4 vCPUs (AMD EPYC).", "Our DFT code, r²SCAN single point, 2 runs (17 atoms): 15 s (160 k-points, light settings) and 19 s (48 k-points, spin-polarised) on 4 vCPUs (AMD EPYC).", "Our DFT code, r²SCAN single point, 3 runs (17 atoms): from 9 s (160 k-points, spin-polarised, light settings) to 12 s (375 k-points) on 16 vCPUs (AMD EPYC), summing to 31 s.", "Our DFT code, r²SCAN relaxation, 2 runs (17 atoms): 14 s (192 k-points, 5 steps) and 16 s (375 k-points, 3 steps) on 16 vCPUs (AMD EPYC).", "Our DFT code, r²SCAN single point with band energies (17 atoms, 192 k-points, bands at 200 k-points): 19 s on 16 vCPUs (AMD EPYC).", "Our DFT code, r²SCAN single point with density of states (17 atoms, 75 k-points, 600-point k-mesh for the density of states): 10 s on 16 vCPUs (AMD EPYC).", "Our DFT code, r²SCAN+SOC single point with density of states (17 atoms, 75 k-points, 600-point k-mesh for the density of states): 24 s on 16 vCPUs (AMD EPYC).", "Together these used 34 vCPU-minutes."]}}